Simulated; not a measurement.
{"formula": "VN", "space_group": "Fm-3m", "property": "relaxed structure and ground state", "method": {"name": "r²SCAN", "program": "VASP 6.6.1", "in_general": "The crystal is relaxed with density functional theory in VASP, a plane-wave PAW code, using r²SCAN, a meta-GGA functional, with spin. DFT starts from a learned potential's guess (PET-MAD or PET-OMat) where that lies near the starting structure, and from the starting structure too where the guess goes far. A few collinear magnetic orders are tried wherever a moment survives, and the relaxation keeps the starting symmetry unless such an order lowers it. All this is at 0 K, for perfectly ordered crystals, without zero-point energy, spin–orbit coupling, a Hubbard U or long-range dispersion forces. VASP gives the energies, forces and stresses, and our own optimiser moves the atoms and the cell, with the stress corrected for the finite cutoff.", "caveats": ["In our tests r²SCAN made most magnetic metals' net moments too large, a few by over half. A weak moment can be several times too large, and even a large one may not be real."]}, "notes": ["In our tests r²SCAN made most magnetic metals' net moments too large, a few by over half. A weak moment can be several times too large, and even a large one may not be real."], "caution": "Some of these results are doubtful; see the notes after them.", "structure": {"cell": {"a": 4.151}, "sites": [["V", "4a", 0, 0, 0], ["N", "4b", 0.5, 0.5, 0.5]], "relaxed_in": "r²SCAN", "starting_structure": "a measured one from the Crystallography Open Database", "before_relaxation": {"space_group": "Fm-3m", "cell": {"a": 4.133}, "sites": [["V", "4a", 0, 0, 0], ["N", "4b", 0.5, 0.5, 0.5]]}}, "values": {"volume_Å3_per_atom": 8.94, "density_g_per_cm3": 6.03, "formation_energy_eV_per_atom": -1.235, "cohesive_energy_eV_per_atom": 5.95, "band_gap_eV": 0.0, "magnetic_order": "antiferromagnetic", "net_spin_moment_μB_per_formula_unit": 0.0, "largest_atomic_spin_moment_μB": 1.07}, "measured": ["Measured at an unlisted temperature: a = 4.133 Å (Sharygin et al., Minerals, 2020; COD 1557477). The relaxed volume is 1.3% larger."], "notes_on_the_results": {"notes": ["Relaxed VN: space group Fm-3m, 2 atoms in the primitive cell, 8.94 Å³ per atom, 6.03 g/cm³", "Neighbours: V has 6 N at 2.08 Å and 12 V at 2.93 Å [VN₆ octahedron]. N has 6 V at 2.08 Å.", "Formation energy: −1.235 eV per atom, from bcc V (space group Im-3m) and N₂ molecules.", "Cohesive energy: 5.95 eV per atom, from free atoms. The elements' own are V 4.65, N 4.78. These all leave out spin–orbit coupling, which usually lowers a free atom's energy more than a bound one's, and so would probably lower the crystal's cohesive energy by up to about 0.02 eV per atom.", "Magnetism: antiferromagnetic, with no net moment. Spins are opposed in 2/3 of the V–V pairs at 2.93 Å and in none at 4.15 Å. The spins form alternating (100) layers, 2.1 Å apart. The pairs that N bridges at over 140° are V–N–V at 4.15 Å (180°), all parallel. The moments within atomic spheres, whose radii are about 0.4 of each atom's shortest bond and so grow with it, are V ±1.07 μB.", "This is the lowest state found from seven collinear starts. On the structure relaxed from parallel spins, rougher runs with fewer k-points give the states these energies in meV per V, by the share of V–V pairs that are opposed: half at 2.90 Å and all at 4.10 Å, −117; this order (2/3 at 2.90 Å and none at 4.10 Å), −115; 7/12 at 2.90 Å and half at 4.10 Å, −114; 2/3 at 2.90 Å and 1/3 at 4.10 Å, −100; parallel (0.3 μB on V), 0. With each relaxed and with the full k-points, this state lies 146 meV per V below the state without moments. The order that is lowest in the list has no final run to set against this one, so the pattern of the opposed spins is in doubt. The list leaves out the state without moments, which lies at −3.1.", "This order strains the crystal by up to 2.1%, which is averaged out in the structure above. Before that averaging, V has 6 N (4 at 2.05 and 2 at 2.12 Å).", "Band gap (r²SCAN): none, so it is a metal. The density of states at the Fermi level, averaged over about 0.1 eV, is 0.79 per eV per atom."], "on_the_method": {"caveats": ["The order that is lowest in the list has no final run to set against this one, so the pattern of the opposed spins is in doubt."]}}, "run_times": {"this_calculation": ["VASP, r²SCAN single point, 13 runs (light settings): from 17 s (2 atoms, 13×13×13 k-mesh) to 9.0 min (4 atoms, 1,372 k-points, spin-polarised) on 4 vCPUs, summing to 23 min.", "VASP, r²SCAN single point, 3 runs (8 atoms, spin-polarised): from 5.2 min (1,024 k-points, light settings) to 8.0 min (2,048 k-points) on 16 vCPUs, summing to 19 min.", "The learned potential PET-OMat, finite-difference Hessian to precondition DFT's relaxation, 14 runs: from 7 s (2 atoms) to 13 s (4 atoms) on 4 vCPUs, summing to 2.2 min.", "VASP, r²SCAN relaxation, 9 runs (spin-polarised): from 66 s (2 atoms, 14×14×14 k-mesh, 2 steps) to 11 min (2 atoms, 14×14×14 k-mesh, 7 steps) on 4 vCPUs, summing to 26 min.", "VASP, r²SCAN relaxation, 5 runs (spin-polarised): from 3.6 min (4 atoms, 4,096 k-points, 3 steps) to 23 min (8 atoms, 648 k-points, 5 steps) on 16 vCPUs, summing to 56 min.", "VASP, r²SCAN single point with band energies (4 atoms, 4,096 k-points, bands at 288 k-points, spin-polarised): 3.8 min on 16 vCPUs (AMD EPYC).", "Together these used 24 vCPU-hours."]}}